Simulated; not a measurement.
{"film": "amorphous In–Ga–Zn oxide (In:Ga:Zn = 3:1:1)", "defect": "one H in an oxygen vacancy", "method": "Plane-wave PAW DFT in VASP 6.6.1, with the potentials In_d, Ga_d_GW, Zn, O and H, at 450 eV, in a periodic amorphous cell of about 72 metal atoms, made self-consistent at the one k-point (¼, ¼, ¼). Each run begins with a rough one in PBEsol, which in a charged cell gives a BRMIX warning, as it starts from neutral atoms. Every run is a single point at a structure that r²SCAN relaxed in our DFT code, in a cell that a learned potential had quenched. A defect's structure is a minimum from a search about one site. It needn't be the lowest there, nor its charge the stable one. The cell has one defect for about 100 O, and a uniform background cancels any charge. Its O are matched to the perfect film's by the least movement, which also names any vacant site, and a distance from the defect is from the nearest of that site and its H. r²SCAN and LAK are meta-GGAs, and HSE06 is a screened hybrid. A quadrupole coupling, as NMR sees it, is C_Q = eQV_zz/h, where V_zz is the largest principal value in size of the electric field gradient at the nucleus, with the atoms at rest and no spin. η is that tensor's asymmetry, from 0 to 1, and near 1 the sign of C_Q means little. Q is 2.85783 for ²H, −25.58 for ¹⁷O, 772 for ¹¹⁵In, 107 for ⁷¹Ga and 122 for ⁶⁷Zn, in mb (Pyykkö, Mol. Phys. 116, 1328, 2018), the last good to 8%. The cores are frozen, so their polarisation is left out. The atoms described are any H, any hydroxyl's O, the nearest metal to any H on metal and, where electrons are trapped, the nearby metal or pair of metals whose spheres gain most s electrons in r²SCAN. Beside an H, those must also match the metals that hold the electrons in our DFT code. If that leaves no O or no metal, the most changed one is added, which is that within 4 Å whose 1s level the defect moves most, up or down. In, Ga and Zn count as bonded to O within 2.65, 2.35 and 2.5 Å, and to H within 2.45, 2.2 and 2.25, and H to O within 1.3.", "film's_making": "The film is modelled by 8 cubic, periodic and stoichiometric cells of 168 atoms, with no surface and no hydrogen of their own. A learned potential cooled each from a melt, at 10 K/ps from 1,900 to 700 K, at no pressure. r²SCAN relaxed the cells to zero pressure, though a cube keeps a shear stress of about 1 GPa, and aged them: it put a vacancy (neutral, and +2) or a proton at each O, or a hydride beside each metal atom, relaxed, undid that and relaxed again, and kept any form that was over 0.04 eV lower with no O–O or metal–metal bond. A wider search can still find lower ones. A sputtered or ALD film isn't made so, and its structure may differ.", "known_errors": "Against PySCF's r²SCAN with all electrons in 11 small molecules, the gradients at In, Ga and Zn were on average 10 to 12% too small with the usual potentials, and 2 to 4% with semicore ones, which free the next s and p shells. With either they were about 4% too small at O, and 3% too large at H. In four cells of amorphous InGaZnO₄, semicore potentials raised In's by 10%, Ga's by 9% and Zn's by 4%. No value here is corrected for that. In five defects' cells with the usual potentials, a cutoff of 600 eV or four k-points moved an element's in r²SCAN by under 1% on average. No larger cell was tried, and no second code has repeated a film.", "lab_check": "Against seven measured couplings of Zn, Ga and O in crystalline oxides and hydroxides, r²SCAN's median miss was 20%, which misses our bar of 15%, LAK's 20% and HSE06's 18%. r²SCAN's were 20 to 26% too small at three Ga, 43% at the one Zn, and up to 17% too large at three O. With semicore potentials, which we tried afterwards, its median miss was 18%. We found none at In or H, or in a film.", "series": "Quadrupole couplings: single H atoms in oxygen vacancies in amorphous In–Ga–Zn oxide (In:Ga:Zn = 3:1:1)", "cell": {"name": "cell 7, site 151", "atoms_with_no_defect": "In42 Ga14 Zn14 O98", "side_Å": 12.91, "film's_density_g/cm³": 6.27}, "charge": "+1", "hydrogen_is": "H on metal", "metals_about_the_vacant_site_in_the_perfect_film": "In4", "atoms_within_4_Å_of_the_defect_or_described_below,_by_their_numbers_in_this_cell,_xyz_in_Å": "the vacant site: 0.18 -0.35 0.31; H 167: 0.00 0.00 0.00; In 5: 1.24 -0.31 -1.56; In 7: -1.84 -0.45 -0.75; In 11: 0.47 -2.49 1.07; O 144: 2.18 -1.45 -0.10; In 26: -0.74 1.54 1.59; O 150: -1.30 -2.23 0.10; O 80: -0.69 0.39 -2.40; O 106: 1.27 1.17 2.16; O 139: 0.36 2.63 -0.02; O 153: -2.44 0.52 0.97; O 156: 1.62 -1.80 2.57; In 20: 2.88 -0.42 1.77; Zn 69: -0.21 2.47 -1.89; O 142: 2.15 1.41 -2.21; O 145: 1.44 -2.09 -2.64; In 31: 2.25 2.78 1.03; O 85: 3.80 1.27 0.72; O 143: 1.32 -4.17 0.15", "nuclei": [{"nucleus": "²H of atom 167", "is": "an H on metal", "neighbours_(and_how_many_O_each_metal_has)": "In at 2.02 Å (4 O), In at 2.04 Å (4 O), In at 2.33 Å (5 O); nearest O at 2.53 and 2.58 Å", "C_Q_MHz": {"r²SCAN": -0.023, "LAK": -0.024, "HSE06": -0.024}, "η": {"r²SCAN": 0.82, "LAK": 0.83, "HSE06": 0.84}}, {"nucleus": "¹⁷O of atom 150", "is": "the most changed O within 4 Å", "neighbours_(and_how_many_O_each_metal_has)": "Ga at 1.87 Å (4 O), In at 2.04 Å (5 O), In at 2.04 Å (4 O)", "from_the_defect_Å": 2.4, "in_the_perfect_film": "Ga at 1.87 Å (5 O), In at 2.03 Å (5 O), In at 2.03 Å (6 O)", "moved_from_there_Å": 0.49, "in_the_perfect_film_in_r²SCAN": {"C_Q_MHz": 5.36, "η": 0.1}, "C_Q_MHz": {"r²SCAN": 5.47, "LAK": 5.01, "HSE06": 5.77}, "η": {"r²SCAN": 0.37, "LAK": 0.38, "HSE06": 0.36}}, {"nucleus": "¹¹⁵In of atom 5", "is": "the nearest metal to an H on metal", "neighbours": "O at 2.05, 2.08, 2.09 and 2.22 Å; H at 2.02 Å; nearest metal Zn at 3.15 Å", "from_the_defect_Å": 2.02, "in_the_perfect_film": "O at 2.06, 2.09, 2.12, 2.23 and 2.26 Å; nearest metal Zn at 3.12 Å", "moved_from_there_Å": 0.17, "in_the_perfect_film_in_r²SCAN": {"C_Q_MHz": -119, "η": 0.98}, "C_Q_MHz": {"r²SCAN": -204, "LAK": -201, "HSE06": -218}, "η": {"r²SCAN": 0.34, "LAK": 0.35, "HSE06": 0.33}}], "other_atoms_within_4_Å": {"columns": "the atom (and its neighbours), its distance from the defect in Å, C_Q in MHz in the perfect film in r²SCAN, the same here in r²SCAN, LAK and HSE06, and η here in r²SCAN", "rows": ["In 7 (4 O and 1 H, was 6 O) 2.04 207 -159 -156 -167 0.84", "In 11 (5 O) 2.29 -344 -297 -295 -315 0.56", "O 144 (In4) 2.32 2.55 1.48 1.27 1.62 0.48", "In 26 (5 O and 1 H, was 6 O) 2.33 -297 -236 -234 -248 0.32", "O 80 (In3Zn) 2.53 2.15 -1.46 1.35 -1.61 0.98", "O 106 (In4) 2.64 2.80 2.71 2.55 2.83 0.74", "O 139 (In3Zn) 2.66 -1.68 -1.23 -1.18 -1.23 0.17", "O 153 (In3) 2.68 5.78 5.86 5.42 6.15 0.17", "O 156 (In3) 3.05 5.25 4.24 3.83 4.54 0.17", "In 20 (6 O, was 5 O) 3.07 -236 213 212 223 0.76", "Zn 69 (4 O) 3.11 14.3 14.7 15.0 15.1 0.66", "O 142 (InGaZn) 3.39 4.17 4.33 4.14 4.46 0.52", "O 145 (In4) 3.64 -1.83 -1.59 -1.41 -1.73 0.38", "In 31 (6 O) 3.72 -139 -133 -132 -141 0.62", "O 85 (In3GaZn) 3.99 1.42 1.35 1.37 1.32 0.31", "O 143 (In3Zn) 3.99 3.45 2.29 2.18 2.37 0.59"]}, "run_times": ["r²SCAN ground state, with core levels and field gradients, in VASP, 2 runs (168 atoms): 625 to 662 s each on 16 vCPUs (AMD EPYC, Intel Xeon).", "LAK ground state, with core levels and field gradients, in VASP (168 atoms): 1,373 s on 16 vCPUs (AMD EPYC).", "HSE06 ground state, with core levels and field gradients, in VASP (168 atoms): 4,558 s on 16 vCPUs (AMD EPYC)."]}